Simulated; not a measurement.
{"formula": "C22H18Cu4I4N4S2", "space_group": "P-1", "property": "Bader charges", "method": {"name": "r²SCAN+rVV10, with Bader's analysis of the density", "program": "our DFT code", "known_error": "In our tests on over 100 crystals, our DFT code's and VASP's mean charges of an element differed by 0.01 e in the median, and by about 0.3 e at most, in perchlorates, where our DFT code's match a calculation with all the electrons."}, "notes": ["Sites are numbered by element in the order of the structure's list, and are given only where an element's atoms differ by 0.05 e or more.", "A Bader charge is not an oxidation state: in a salt it's usually smaller, and in an alloy it also counts how the atoms share the space.", "Our own script averages the atoms' charges, and gives any maximum of the density on a bond between two like atoms of a non-metal or metalloid to those atoms.", "The values leave out spin–orbit coupling.", "The remaining notes are on the crystal's structure and ground state.", "r²SCAN binds monovalent Cu in halides too weakly against divalent Cu and the metal, by 0.3 to 0.5 eV for each Cu atom in our tests against measurement. So it makes the real CuCl, CuBr and CuI unstable, and halides with less Cu too stable.", "r²SCAN+rVV10 puts Cu's and Ag's filled d levels too high, so such a compound's gap is typically 0.6 to 1.1 eV too narrow, and can close."], "structure": {"cell": {"a": 7.487, "b": 8.33, "c": 11.498, "alpha": 94.72, "beta": 103.22, "gamma": 92.93}, "sites": [["N", "2i", 0.1047, 0.3233, 0.1758], ["N", "2i", 0.3898, 0.482, 0.2207], ["H", "2i", 0.0572, 0.6482, 0.7023], ["H", "2i", 0.0519, 0.2078, 0.5886], ["H", "2i", 0.0973, 0.0484, 0.4056], ["H", "2i", 0.1577, 0.559, 0.4343], ["H", "2i", 0.3046, 0.394, 0.7114], ["H", "2i", 0.3523, 0.7418, 0.5279], ["H", "2i", 0.398, 0.0734, 0.3516], ["H", "2i", 0.3906, 0.601, 0.9045], ["H", "2i", 0.4411, 0.6525, 0.0623], ["Cu", "2i", 0.0345, 0.8806, 0.9146], ["Cu", "2i", 0.3546, 0.0414, 0.0329], ["C", "2i", 0.071, 0.3935, 0.2773], ["C", "2i", 0.1818, 0.2201, 0.5622], ["C", "2i", 0.1914, 0.5085, 0.3531], ["C", "2i", 0.2079, 0.1294, 0.461], ["C", "2i", 0.2631, 0.3797, 0.1513], ["C", "2i", 0.323, 0.325, 0.6315], ["C", "2i", 0.3589, 0.5476, 0.3243], ["C", "2i", 0.3764, 0.1444, 0.4297], ["C", "2i", 0.4824, 0.7502, 0.5017], ["C", "2i", 0.4869, 0.5875, 0.9892], ["C", "2i", 0.493, 0.3415, 0.6003], ["S", "2i", 0.2962, 0.3049, 0.0103], ["I", "2i", 0.1623, 0.8682, 0.1458], ["I", "2i", 0.3167, 0.9276, 0.8078]], "relaxed_in": "r²SCAN+rVV10", "starting_structure": "a measured one from the Crystallography Open Database"}, "values": {"mean_charges_e": {"N": -1.3, "H": 0.07, "Cu": 0.43, "C": 0.17, "S": 0.09, "I": -0.43}, "charges_of_unlike_sites_e": {"H1": 0.09, "H2": 0.04, "H3": 0.05, "H4": 0.07, "H5": 0.07, "H6": 0.04, "H7": 0.07, "H8": 0.09, "H9": 0.09, "Cu1": 0.47, "Cu2": 0.38, "C1": 0.53, "C2": -0.04, "C3": 0.0, "C4": -0.05, "C5": 1.07, "C6": -0.03, "C7": 0.57, "C8": -0.02, "C9": -0.04, "C10": -0.1, "C11": -0.01}, "mean_basin_volumes_Å3": {"N": 14.2, "H": 6.8, "Cu": 13.8, "C": 10.3, "S": 21.7, "I": 43.4}}, "ground_state": {"method": "r²SCAN+rVV10", "program": "our DFT code", "energy_above_hull_meV_per_atom": 238, "magnetic_order": "none"}, "notes_on_the_results": {"notes": ["The basins leave out 2% of the cell, where the density is under 0.001 electrons per bohr³."]}, "run_times": {"this_property": ["Our DFT code, r²SCAN+rVV10 single point with Bader charges (54 atoms, 72 k-points): 57 s on 16 vCPUs (AMD EPYC)."]}}